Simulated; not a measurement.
{"formula": "Mg3TiAu4", "space_group": "Pmmm", "property": "orbital make-up of the electronic states", "method": {"name": "r²SCAN, with Löwdin's projections of the states", "program": "our DFT code", "known_error": "In our tests on 61 crystals, our DFT code and VASP agreed within 0.05 eV on a centre and 1 point on a share nine times in ten, but another choice of orbitals often changes a share by 10 to 60% of itself, and typically moves a centre by 0.1 eV, or by 0.3 for an early metal's d and 0.7 for a metal's p."}, "notes": ["Our DFT code projects the states on free atoms' orbitals, made orthogonal by Löwdin's method, and our own script averages over energy, so counts and shares are approximate.", "A shell's centre is the mean energy of the middle 80% of its filled states, over all its element's atoms, and its marks are the means around their 10% and 90% points. Its count includes its share of the bonds, so a formally empty shell has one too.", "Energies are from the Fermi level, and states are counted down to −12 eV, or −17 for Ti 3d. A shell may have gaps between its marks, so its centre is a mean and needn't be a level. Weight in a distant band can pull a mark far out, and the centre too.", "Densities of states are of both spins, and are converged to about 5%, except beside narrow peaks and in dips. Those at the Fermi level are averaged over about 0.1 eV, so beside a steep edge they take in its tail.", "These states are calculated without spin–orbit coupling, which would split Au 5d.", "The remaining notes are on the crystal's structure and ground state.", "r²SCAN can give a metal moments that are too large, or that the real one lacks, and can choose the wrong order."], "caution": "Some of these results are doubtful; see the notes after them.", "values": {"filled_shells": {"Ti 3d": {"electrons_per_atom": 2.9, "centre_eV": -1.8, "lower_mark_eV": -5.7, "upper_mark_eV": -0.2}, "Au 5d": {"electrons_per_atom": 9.8, "centre_eV": -5.12, "lower_mark_eV": -6.2, "upper_mark_eV": -3.9}}, "states_at_the_fermi_level_per_eV_per_atom": 0.38, "mean_states_per_eV_per_atom_in_ranges_from_the_fermi_level": {"−1.5 to 0 eV": 0.42, "−0.3 to 0 eV": 0.41, "0 to 0.3 eV": 0.39, "0 to 1.5 eV": 0.49}, "shares_at_the_fermi_level_percent": {"Ti 3d": 38, "Au 5d": 8, "the rest": 54}, "states_at_the_fermi_level_per_eV_per_atom_of_its_element": {"Ti 3d": 1.17, "Au 5d": 0.064}}, "structure": {"cell": {"a": 3.175, "b": 6.398, "c": 13.683}, "sites": [["Mg", "2m", 0, 0.2435, 0], ["Mg", "4u", 0, 0.2594, 0.2497], ["Ti", "2n", 0, 0.2263, 0.5], ["Au", "2s", 0.5, 0, 0.1282], ["Au", "2s", 0.5, 0, 0.3676], ["Au", "2t", 0.5, 0.5, 0.1194], ["Au", "2t", 0.5, 0.5, 0.386]], "relaxed_in": "r²SCAN", "starting_structure": "a calculated one from the Alexandria database"}, "ground_state": {"method": "r²SCAN", "program": "our DFT code", "energy_above_hull_meV_per_atom": 15, "magnetic_order": "antiferromagnetic", "kind_of_order_is_decided_in_this_method": false}, "notes_on_the_results": {"notes": ["Within 1.5 eV of the Fermi level the density of states, per eV and atom and averaged over about 0.1 eV, is highest (0.67) at +1.35 eV. Within 1.5 eV of the Fermi level it is lowest (0.29) at the lower end of that range.", "The rest of the states lies in shells that aren't named, such as most elements' outer s, or in no orbital, as between the atoms. At the Fermi level it is so large that the named shells are a poor description. Most metals' empty p shells aren't projected on, so their neighbours' counts and shares take in part of that weight.", "The remaining notes are on the crystal's structure and ground state.", "The crystal's relaxation began in space group P4/mmm with 8 atoms in the primitive cell, and didn't keep that symmetry.", "The magnetic order is undecided, since the lowest states are too close to rank with confidence.", "Against the structure on which the magnetic orders were first compared, the lowest one's relaxation shifts atoms by up to 0.15 Å."]}, "run_times": {"this_property": ["Our DFT code, r²SCAN single point with density of states (32 atoms, 99 k-points, 630-point k-mesh for the density of states, spin-polarised): 19 min on 16 vCPUs (AMD EPYC)."]}}